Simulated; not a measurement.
{"title": "Infrared bands before and after a step. First ligand exchange, on hydroxylated hexagonal La₂O₃(0001), with 10.0 OH per nm²: HfCl₄ binds at O–H and loses Cl as HCl", "sort": "first ligand exchange", "process": "Steps of this sort occur in a precursor's half-cycle of atomic layer deposition. These molecules and this surface are one of many combinations that were calculated for comparison, and need not be a working process.", "equation": "O–H* + HfCl₄ → O–HfCl₃* + HCl", "notation": "A star marks what is bound to the surface.", "surface": "hydroxylated hexagonal La₂O₃(0001), with 10.0 OH per nm²", "molecules": ["HfCl₄, hafnium tetrachloride", "HCl, hydrogen chloride"], "series": [{"series": "on several surfaces: HfCl₄ binds at X–H and loses Cl as HCl", "what_changes": "the surface", "here": "hydroxylated hexagonal La₂O₃(0001), with 10.0 OH per nm²"}, {"series": "on hydroxylated hexagonal La₂O₃(0001), with 10.0 OH per nm²: MCl₄ binds at O–H and loses Cl as HCl", "what_changes": "the central atom M", "here": "Hf"}, {"series": "on hydroxylated hexagonal La₂O₃(0001), with 10.0 OH per nm²: HfL₄ binds at O–H and loses L as HL", "what_changes": "the ligand L", "here": "Cl"}], "method": {"structures": "The slab was cut from the bulk crystal, with 2 layers of five planes, of which the lowest is held. Water was split on it, at places that were sought with the learned potential PET-MAD and ranked in r²SCAN+rVV10. Its top layer is an oxyhydroxide, with one OH in twelve buried. Its back is bare and relaxed. The cell has r²SCAN+rVV10's own lattice constants. The ending has many forms. This is the lowest that a search found in this cell, and an adsorbate may bring about a lower one. A learned potential (or in a few steps a rule) proposed the step's product, and r²SCAN+rVV10 in our DFT code relaxed it and the surface before the step. Lower forms may exist. The periodic cell is 11.79 by 11.79 Å at 120°, with about 10 Å of vacuum along z. For this record each method relaxed all but the 45 held atoms again, in that same cell, by our quasi-Newton optimiser on VASP's forces, to 0.015 eV/Å unless a doubt says otherwise.", "dft": "Plane-wave PAW DFT in VASP 6.6.1, with a cutoff of 520 eV, the Γ point alone, Gaussian smearing of 0.01 eV, a dipole correction, and no spin unless a note says so. A value is r²SCAN+rVV10's unless it names another method.", "vibrations": "Each method's force constants are from central differences of its forces, at ±0.03 Å, or ±0.015 Å for an H on C, N, O, F or another H. Only the atoms whose positions are listed move: the added and the reacting groups, some other groups whose bond to H the step stretches, shortens or turns, and some of the atoms that hold them. The others are held in place, and atoms that a translation of the slab relates share their constants.", "bands": "A band gathers nearby modes with one assignment, and gives their summed intensity and their mean wavenumber, weighted by the intensities of r²SCAN+rVV10's modes. Another method's modes, and those with every moving H replaced by D, are matched by overlap, and left out where that is poor. Modes under 300 cm⁻¹ aren't given, nor the slab's own, nor most that are dark because like groups move out of phase. A band's coupling is the kinetic energy that the held neighbours would have as free masses, as a share of its own. It's stated from 4%, where the band is less sure, and the band is left out from 8%, or from 30% for a ligand's own motion. Some that are given still lie among the slab's own phonons, and would mix with them.", "assignments": "Our code makes the assignments, by each bond's share of the potential energy and the bends' kinetic energies. Shares are rough for bends, and for bonds in a ring or a bridge, so a name with a share under half is unsure too. “On” lists a group's bonded neighbours, and a dash says nothing of a bond's order. Symmetric and antisymmetric compare a bridge's bonds to like atoms, and otherwise the like bonds of the atom that is named first. A skeletal bend changes the directions of the named atom's bonds to heavy atoms. Its share is scaled down above 1100 cm⁻¹, where such motion is mostly recoil. A group is called hydrogen-bonded if its H points towards a C, N, O or F within 2.2 Å, and weakly so within 2.6 Å. Those limits are 2.3 and 2.9 Å for a heavier chalcogen or halogen, and 1.8 and 2.05 Å for a hydride. A force constant is the Cartesian one between the bond's two atoms, along the bond, and not a valence one.", "intensities": "An intensity is the usual double-harmonic one, per mole of cells, for only the named directions of the field. The normal one is from the slope of the whole cell's dipole, so it includes the slab's screening, and is that for a field in the vacuum. That slope is found from the forces in fields of ±0.1 V/Å in PBEsol, and otherwise from the displacements. The in-plane one sums both directions, from PBEsol's Born charges by perturbation theory, with no dipole correction. These are rough on so few k-points, and what their sum misses zero by is taken off the slab's own heavy atoms. ", "anharmonicity": "“With anharmonicity” is an estimate for stretches of H, which takes each bond as a Morse oscillator whose exponent is from DFT's forces at ±0.06 Å, with one exponent for all of a carbon's H. It's rough for hydrogen-bonded groups."}, "known_errors": ["Against 27 measured bands of groups on oxides and nitrides, mostly as powders or films, r²SCAN+rVV10's wavenumbers (with anharmonicity for stretches of H, and otherwise harmonic) are a median 1.5% off, or 27 cm⁻¹, with 11 too high. 25 are within 6%, and the worst is 9% off. Of 24 differences of 20 cm⁻¹ or more between like bands, 19 have the right sign, and their median error is 60%. 2 more measured bands couldn't be matched with a calculated one. 1 hadn't finished, and couldn't turn the verdict. That missed our marks, which were a median of 2.5%, nine in ten within 6%, four signs in five, and differences to 50%.", "Intensities weren't checked on surfaces. In 21 measured bands of 8 small gases, r²SCAN+rVV10's are a median 18% off, and lie between 0.7 and 1.6 times the measured ones, which are themselves unsure by 10 to 20%.", "On 10 structures, letting one more shell of atoms move moved the bands above 1200 cm⁻¹ by a median of under 0.1% (at most 0.9%), and moved or split the lower ones by a median 0.7% (at most 7.4%). The former's intensities of over 10 km/mol changed by a median of under 1% (at most 87%).", "On 10 structures, a cutoff of 800 eV with finer grids (or on a metal a finer k-mesh and semicore shells) moved the bands above 1200 cm⁻¹ by a median 0.4% (at most 0.9%), and moved or split the lower ones by a median 0.2% (at most 2.1%). The former's intensities of over 10 km/mol changed by a median 3% (at most 25%).", "Wavenumbers are unscaled, and are for this one structure at rest, with its periodic images moving in phase. Overtones, Fermi resonances, line widths, temperature, other conformers and sites, and coupling to groups that are held are all left out."], "before_the_step": {"moving_atoms": "H₈O₈", "modes_given": "16 of 48", "bands": [{"assignment": "O–H stretch of OH on three La", "at": "O92 O100 O102", "modes": 3, "harmonic_per_cm": {"r²SCAN+rVV10": 3810, "rev-vdW-DF2": 3689, "PBEsol": 3717}, "range_per_cm": [3804, 3816], "with_anharmonicity_per_cm": 3622, "harmonic_with_D_per_cm": 2774, "in_plane_intensity_km_per_mol": {"PBEsol": 0.8}, "bond_Å": {"r²SCAN+rVV10": 0.961, "rev-vdW-DF2": 0.971, "PBEsol": 0.971}, "force_constant_eV_per_Å2": 50.3}, {"assignment": "O–H stretch of weakly hydrogen-bonded OH on two La", "at": "O101", "modes": 1, "harmonic_per_cm": {"r²SCAN+rVV10": 3796, "rev-vdW-DF2": 3672, "PBEsol": 3680}, "with_anharmonicity_per_cm": 3608, "harmonic_with_D_per_cm": 2762, "normal_intensity_km_per_mol": {"r²SCAN+rVV10": 0.1, "rev-vdW-DF2": 0.0, "PBEsol": 0.1}, "bond_Å": {"r²SCAN+rVV10": 0.962, "rev-vdW-DF2": 0.972, "PBEsol": 0.973}, "force_constant_eV_per_Å2": 49.5, "hydrogen_bond": "2.55 Å from H to O"}, {"assignment": "O–H stretch of weakly hydrogen-bonded OH on three La", "at": "O88 O89", "modes": 2, "harmonic_per_cm": {"r²SCAN+rVV10": 3781, "rev-vdW-DF2": 3654, "PBEsol": 3480}, "range_per_cm": [3780, 3788], "with_anharmonicity_per_cm": 3591, "harmonic_with_D_per_cm": 2752, "bond_Å": {"r²SCAN+rVV10": 0.962, "rev-vdW-DF2": 0.973, "PBEsol": 0.979}, "force_constant_eV_per_Å2": 49.3, "hydrogen_bond": "2.44 Å from H to O"}, {"assignment": "O–H stretch of weakly hydrogen-bonded OH on three La", "at": "O86", "modes": 1, "harmonic_per_cm": {"r²SCAN+rVV10": 3719, "rev-vdW-DF2": 3582, "PBEsol": 3501}, "with_anharmonicity_per_cm": 3526, "harmonic_with_D_per_cm": 2706, "bond_Å": {"r²SCAN+rVV10": 0.966, "rev-vdW-DF2": 0.977, "PBEsol": 0.983}, "force_constant_eV_per_Å2": 47.5, "hydrogen_bond": "2.22 Å from H to O"}, {"assignment": "O–H stretch of hydrogen-bonded OH on two La", "at": "O93", "modes": 1, "harmonic_per_cm": {"r²SCAN+rVV10": 3675, "rev-vdW-DF2": 3532, "PBEsol": 3478}, "harmonic_with_D_per_cm": 2674, "bond_Å": {"r²SCAN+rVV10": 0.969, "rev-vdW-DF2": 0.98, "PBEsol": 0.985}, "force_constant_eV_per_Å2": 46.5, "hydrogen_bond": "2.12 Å from H to O"}, {"assignment": "bend of OH on two La", "at": "O93", "modes": 1, "harmonic_per_cm": {"r²SCAN+rVV10": 747, "rev-vdW-DF2": 746, "PBEsol": 800}, "harmonic_with_D_per_cm": 540, "normal_intensity_km_per_mol": {"r²SCAN+rVV10": 1.8, "rev-vdW-DF2": 1.4, "PBEsol": 1.8}}, {"assignment": "bend of OH on three La", "at": "O86", "modes": 1, "harmonic_per_cm": {"r²SCAN+rVV10": 736, "rev-vdW-DF2": 737, "PBEsol": 842}, "harmonic_with_D_per_cm": 531, "normal_intensity_km_per_mol": {"r²SCAN+rVV10": 3.3, "rev-vdW-DF2": 1.9, "PBEsol": 0.6}, "in_plane_intensity_km_per_mol": {"PBEsol": 95}}, {"assignment": "bend of OH on three La", "at": "O89", "share_percent": 57, "mixed_with": "bend of OH on two La (43%)", "modes": 1, "harmonic_per_cm": {"r²SCAN+rVV10": 668, "rev-vdW-DF2": 665, "PBEsol": 847}, "harmonic_with_D_per_cm": 488}, {"assignment": "bend of OH on two La", "at": "O93", "share_percent": 70, "mixed_with": "bend of OH on three La (29%)", "modes": 1, "harmonic_per_cm": {"r²SCAN+rVV10": 631, "rev-vdW-DF2": 631, "PBEsol": 697}, "harmonic_with_D_per_cm": 466}, {"assignment": "bend of OH on three La", "at": "O86 O88", "modes": 2, "harmonic_per_cm": {"r²SCAN+rVV10": 560, "rev-vdW-DF2": 553, "PBEsol": 583}, "range_per_cm": [550, 582], "harmonic_with_D_per_cm": 434}, {"assignment": "bend of OH on three La", "at": "O89 O92", "modes": 1, "harmonic_per_cm": {"r²SCAN+rVV10": 501, "rev-vdW-DF2": 499, "PBEsol": 514}, "in_plane_intensity_km_per_mol": {"PBEsol": 1.0}}, {"assignment": "bend of OH on two La", "at": "O101", "share_percent": 60, "mixed_with": "bend of OH on three La (35%)", "modes": 1, "harmonic_per_cm": {"r²SCAN+rVV10": 465, "rev-vdW-DF2": 461, "PBEsol": 482}, "harmonic_with_D_per_cm": 364, "normal_intensity_km_per_mol": {"r²SCAN+rVV10": 9.7, "rev-vdW-DF2": 4.3, "PBEsol": 19}, "in_plane_intensity_km_per_mol": {"PBEsol": 23}}], "strongest_left_out_for_their_coupling": ["bend of OH on three La", "La–O stretch of OH on three La", "bend of OH on two La", "symmetric La–O stretch of OH on two La", "antisymmetric La–O stretch of OH on three La", "La–O stretch of OH on two La"], "positions_Å": "O86 4.34 9.45 15.54; O88 0.07 6.88 16.03; O89 -4.08 9.40 15.65; O92 -3.86 6.66 16.07; O93 1.68 9.91 16.14; H95 -3.81 6.55 17.03; H96 0.95 9.76 16.76; H97 -0.04 7.36 16.86; H98 -4.08 8.90 16.47; O100 3.90 6.60 15.98; O101 -1.12 9.65 16.31; O102 -1.91 3.63 16.14; H103 3.89 6.72 16.93; H104 -1.88 10.07 16.73; H105 -2.15 3.61 17.07; H107 3.83 9.39 16.36"}, "after_the_step": {"moving_atoms": "HfLa₅H₇O₈Cl₃", "modes_given": "24 of 72", "bands": [{"assignment": "O–H stretch of OH on two La", "at": "O101", "modes": 1, "harmonic_per_cm": {"r²SCAN+rVV10": 3818, "rev-vdW-DF2": 3690, "PBEsol": 3720}, "with_anharmonicity_per_cm": 3631, "harmonic_with_D_per_cm": 2780, "in_plane_intensity_km_per_mol": {"PBEsol": 1.9}, "bond_Å": {"r²SCAN+rVV10": 0.961, "rev-vdW-DF2": 0.971, "PBEsol": 0.971}, "force_constant_eV_per_Å2": 50.4}, {"assignment": "O–H stretch of weakly hydrogen-bonded OH on three La", "at": "O92 O102", "modes": 2, "harmonic_per_cm": {"r²SCAN+rVV10": 3766, "rev-vdW-DF2": 3630, "PBEsol": 3609}, "range_per_cm": [3755, 3787], "by_field_per_cm": {"normal": 3771, "in_plane": 3766}, "with_anharmonicity_per_cm": 3574, "harmonic_with_D_per_cm": 2741, "bond_Å": {"r²SCAN+rVV10": 0.963, "rev-vdW-DF2": 0.974, "PBEsol": 0.976}, "force_constant_eV_per_Å2": 48.9, "hydrogen_bond": "2.50 Å from H to Cl"}, {"assignment": "O–H stretch of OH on three La", "at": "O88", "modes": 1, "harmonic_per_cm": {"r²SCAN+rVV10": 3763, "rev-vdW-DF2": 3639, "PBEsol": 3665}, "with_anharmonicity_per_cm": 3572, "harmonic_with_D_per_cm": 2740, "bond_Å": {"r²SCAN+rVV10": 0.964, "rev-vdW-DF2": 0.975, "PBEsol": 0.974}, "force_constant_eV_per_Å2": 49.1}, {"assignment": "O–H stretch of weakly hydrogen-bonded OH on Hf and two La", "at": "O100", "modes": 1, "harmonic_per_cm": {"r²SCAN+rVV10": 3695, "rev-vdW-DF2": 3561, "PBEsol": 3540}, "with_anharmonicity_per_cm": 3506, "harmonic_with_D_per_cm": 2687, "bond_Å": {"r²SCAN+rVV10": 0.969, "rev-vdW-DF2": 0.98, "PBEsol": 0.982}, "force_constant_eV_per_Å2": 46.3, "hydrogen_bond": "2.63 Å from H to Cl"}, {"assignment": "O–H stretch of weakly hydrogen-bonded OH on three La", "at": "O89", "modes": 1, "harmonic_per_cm": {"r²SCAN+rVV10": 3677, "rev-vdW-DF2": 3537, "PBEsol": 3484}, "with_anharmonicity_per_cm": 3480, "harmonic_with_D_per_cm": 2676, "bond_Å": {"r²SCAN+rVV10": 0.969, "rev-vdW-DF2": 0.98, "PBEsol": 0.984}, "force_constant_eV_per_Å2": 46.6, "hydrogen_bond": "2.49 Å from H to Cl"}, {"assignment": "O–H stretch of hydrogen-bonded OH on Hf and two La", "at": "O93", "modes": 1, "harmonic_per_cm": {"r²SCAN+rVV10": 3608, "rev-vdW-DF2": 3434, "PBEsol": 3060}, "with_anharmonicity_per_cm": 3403, "harmonic_with_D_per_cm": 2627, "normal_intensity_km_per_mol": {"r²SCAN+rVV10": 0.0, "rev-vdW-DF2": 0.3, "PBEsol": 3.0}, "bond_Å": {"r²SCAN+rVV10": 0.972, "rev-vdW-DF2": 0.986, "PBEsol": 1.007}, "force_constant_eV_per_Å2": 44.5, "hydrogen_bond": "2.10 Å from H to O"}, {"assignment": "bend of OH on Hf and two La", "at": "O100", "modes": 1, "harmonic_per_cm": {"r²SCAN+rVV10": 845, "rev-vdW-DF2": 827, "PBEsol": 818}, "harmonic_with_D_per_cm": 614}, {"assignment": "bend of OH on Hf and two La", "at": "O93", "modes": 1, "harmonic_per_cm": {"r²SCAN+rVV10": 791, "rev-vdW-DF2": 786}, "harmonic_with_D_per_cm": 581}, {"assignment": "bend of OH on Hf and two La", "at": "O93", "modes": 1, "harmonic_per_cm": {"r²SCAN+rVV10": 748, "rev-vdW-DF2": 762}, "harmonic_with_D_per_cm": 551}, {"assignment": "bend of OH on three La", "at": "O89", "modes": 1, "harmonic_per_cm": {"r²SCAN+rVV10": 698, "rev-vdW-DF2": 695, "PBEsol": 730}, "harmonic_with_D_per_cm": 516, "normal_intensity_km_per_mol": {"r²SCAN+rVV10": 0.1, "rev-vdW-DF2": 0.2, "PBEsol": 0.2}}, {"assignment": "Hf–O stretch of O on Hf and three La", "at": "O86", "share_percent": 56, "mixed_with": "La–O stretch of O on Hf and three La (22%)", "modes": 1, "harmonic_per_cm": {"r²SCAN+rVV10": 652, "rev-vdW-DF2": 636, "PBEsol": 638}, "harmonic_with_D_per_cm": 667, "bond_Å": {"r²SCAN+rVV10": 1.951, "rev-vdW-DF2": 1.964, "PBEsol": 1.958}, "force_constant_eV_per_Å2": 15.9}, {"assignment": "bend of OH on three La", "at": "O88 O89 O92", "share_percent": 69, "mixed_with": "bend of OH on Hf and two La (17%)", "modes": 2, "harmonic_per_cm": {"r²SCAN+rVV10": 628, "rev-vdW-DF2": 625, "PBEsol": 652}, "range_per_cm": [622, 637], "harmonic_with_D_per_cm": 467}, {"assignment": "bend of OH on three La", "at": "O88 O92 O102", "share_percent": 77, "mixed_with": "bend of OH on Hf and two La (13%)", "coupling_percent": 4, "modes": 6, "harmonic_per_cm": {"r²SCAN+rVV10": 500, "rev-vdW-DF2": 497, "PBEsol": 521}, "range_per_cm": [487, 543], "by_field_per_cm": {"normal": 533, "in_plane": 499}, "harmonic_with_D_per_cm": 367}, {"assignment": "bend of OH on two La", "at": "O101", "share_percent": 53, "mixed_with": "bend of OH on three La (23%)", "coupling_percent": 7, "modes": 1, "harmonic_per_cm": {"r²SCAN+rVV10": 477, "rev-vdW-DF2": 486, "PBEsol": 521}, "harmonic_with_D_per_cm": 346, "normal_intensity_km_per_mol": {"r²SCAN+rVV10": 1.8, "rev-vdW-DF2": 1.4, "PBEsol": 5.0}}, {"assignment": "symmetric La–O stretch of OH on Hf and two La", "at": "O93", "share_percent": 26, "mixed_with": "skeletal bend at Hf on three Cl and three O (22%)", "coupling_percent": 5, "modes": 1, "harmonic_per_cm": {"r²SCAN+rVV10": 308, "rev-vdW-DF2": 304, "PBEsol": 307}, "harmonic_with_D_per_cm": 299, "bond_Å": {"r²SCAN+rVV10": 2.535, "rev-vdW-DF2": 2.531, "PBEsol": 2.507}, "force_constant_eV_per_Å2": 2.5}], "strongest_left_out_for_their_coupling": ["La–O stretch of OH on three La", "antisymmetric La–O stretch of OH on three La", "bend of OH on two La", "La–O stretch of OH on two La", "symmetric La–O stretch of OH on three La"], "positions_Å": "La74 1.98 8.01 14.33; La77 5.98 7.83 14.45; La78 0.01 11.02 14.49; La79 3.65 4.80 14.64; La81 3.93 11.48 14.59; O86 4.07 9.12 15.37; O88 -0.07 6.85 15.99; O89 7.64 9.43 15.54; O92 7.92 6.57 15.94; O93 1.68 9.47 16.37; H95 7.61 6.71 16.84; H96 0.83 9.38 16.83; H97 0.11 7.09 16.91; H98 7.40 9.24 16.46; O100 3.16 6.83 16.34; O101 -1.14 9.83 16.27; O102 4.01 13.81 16.08; H103 2.60 6.36 16.97; H104 -1.60 10.10 17.07; H105 3.91 13.51 16.99; Hf109 3.49 8.79 17.21; Cl110 2.12 7.90 19.04; Cl112 4.05 11.13 17.82; Cl113 5.76 8.00 17.87"}, "difference_spectrum": {"about": "r²SCAN+rVV10's harmonic spectrum of the moving groups alone, after the step less before, for a field along the normal, with Gaussian lines 20 cm⁻¹ wide at half height. These are its largest peaks above 950 cm⁻¹ that come from the bands given, each as the km/mol of one line of the same height. A band that only shifts makes a loss beside a gain, though one of the two can be too low or too weak to be listed. Gases aren't included. Nor are any groups that were held, whose intensities can change by as much or more, as an adsorbate screens or turns them.", "peaks": [{"per_cm": 3809, "mostly": "O–H stretch of OH on three La"}, {"per_cm": 3788, "mostly": "O–H stretch of weakly hydrogen-bonded OH on three La"}, {"per_cm": 3758, "mostly": "O–H stretch of weakly hydrogen-bonded OH on three La"}, {"per_cm": 3719, "mostly": "O–H stretch of weakly hydrogen-bonded OH on three La"}, {"per_cm": 3679, "mostly": "O–H stretch of weakly hydrogen-bonded OH on three La"}], "held_groups": "By PBEsol's forces in fields of ±0.1 V/Å, and with each bond as a local mode, the held bonds' stretches' summed normal intensity goes from 34 to 53 km/mol for 4 O–H."}, "run_times": ["r²SCAN+rVV10 relaxation in VASP, after a rough warm-up in PBEsol, 2 runs (108 to 111 atoms): 2,151 to 2,686 s each on 32 vCPUs (AMD EPYC).", "r²SCAN+rVV10 force constants and dipole derivatives by finite differences in VASP, after a rough warm-up in PBEsol, 16 runs (108 to 111 atoms): 4,047 to 14,377 s each on 32 vCPUs (AMD EPYC, Intel Xeon).", "rev-vdW-DF2 relaxation in VASP, after a rough warm-up in PBEsol, 2 runs (108 to 111 atoms): 2,878 to 3,514 s each on 16 vCPUs (AMD EPYC).", "rev-vdW-DF2 force constants and dipole derivatives by finite differences in VASP, after a rough warm-up in PBEsol, 14 runs (108 to 111 atoms): 2,632 to 22,132 s each on 16 vCPUs (AMD EPYC, Intel Xeon).", "PBEsol relaxation in VASP, after a rough warm-up in PBEsol, 2 runs (108 to 111 atoms): 4,125 to 5,258 s each on 16 vCPUs (AMD EPYC).", "PBEsol force constants and dipole derivatives by finite differences in VASP, after a rough warm-up in PBEsol, 14 runs (108 to 111 atoms): 2,147 to 14,525 s each on 16 vCPUs (AMD EPYC, Intel Xeon).", "PBEsol Born charges by perturbation theory in VASP, after a rough warm-up in PBEsol, 2 runs (108 to 111 atoms): 4,403 to 6,545 s each on 16 vCPUs (Intel Xeon).", "PBEsol forces in two fields along the normal in VASP, after a rough warm-up in PBEsol, 2 runs (108 to 111 atoms): 1,183 to 3,487 s each on 16 vCPUs (AMD EPYC, Intel Xeon)."]}